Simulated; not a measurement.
{"formula": "C4H6FN3Zn", "space_group": "I-42d", "property": "spin–orbit splittings at the band edges", "method": {"name": "r²SCAN with spin–orbit coupling", "program": "dft", "known_error": "In our tests on 11 semiconductors with no atom heavier than tellurium, r²SCAN's split-off energies were typically 5% under the measured ones (in Carrier and Wei, arXiv:cond-mat/0403409), while its gaps are usually too narrow, and its spin splittings have had only one test against measurement (Sakano et al., arXiv:1205.3005)."}, "notes": ["The bands, and so the gap, were made self-consistent with spin–orbit coupling, with no atom moved.", "Coordinates of k are in the reciprocal axes of the conventional cell.", "The remaining notes are on the crystal's structure and ground state.", "The gap in r²SCAN+rVV10 is typically 20 to 30% too narrow, by our tests."], "structure": {"cell": {"a": 13.33, "c": 6.452}, "sites": [["Zn", "8d", 0.1924, 0.25, 0.125], ["C", "16e", 0.0103, 0.1543, 0.7933], ["C", "16e", 0.0215, 0.7113, 0.2704], ["N", "8d", 0.0411, 0.25, 0.125], ["N", "16e", 0.1165, 0.7259, 0.2186], ["H", "16e", 0.0265, 0.0764, 0.8344], ["H", "16e", 0.0493, 0.6559, 0.5722], ["H", "16e", 0.0789, 0.1849, 0.7275], ["F", "8d", 0.6849, 0.25, 0.125]], "relaxed_in": "r²SCAN+rVV10", "starting_structure": "a measured one from the Crystallography Open Database"}, "values": {"r²SCAN_gap_without_the_coupling_eV": 5.19, "r²SCAN_gap_with_the_coupling_eV": 5.19, "valence_top_at": "near k = (0.92, 0, 0.08)", "conduction_bottom_at": "Γ", "valence_spin_splitting_meV": 0, "conduction_spin_splitting_meV": 0, "conduction_spin_splitting_coefficient_α_eV_Å": "under 0.05"}, "ground_state": {"method": "r²SCAN+rVV10", "program": "dft", "energy_above_hull_meV_per_atom": 109, "magnetic_order": "none"}, "notes_on_the_results": {"notes": ["Without the coupling, neither edge is a threefold level that lies clear of the other bands, so no split-off energy is given.", "Spins at the valence edge: the band's two branches lie within 1 meV of each other. The edge lies 0.090 Å⁻¹ from the zone-boundary point k = (1, 0, 0), where time reversal makes them meet, and 16 meV higher than the band there. That is more than the splitting, so the edge has been moved by something else, and no linear coefficient describes it.", "Spins at the conduction edge: the band's two branches lie within 1 meV of each other. Near Γ they have no splitting that is linear in k, or one with a coefficient under 0.05 eV Å."]}, "run_times": {"this_property": ["r²SCAN single point (60 atoms, 24 k-points): 28 s on 4 vCPUs (AMD EPYC).", "r²SCAN single point (60 atoms, 81 k-points): 19 s on 16 vCPUs (AMD EPYC).", "r²SCAN single point with band energies, 2 runs (60 atoms, 24 k-points): 23 s (bands at 19 k-points) and 27 s (bands at 35 k-points) on 16 vCPUs (AMD EPYC).", "r²SCAN+SOC single point with band energies (60 atoms, 24 k-points, with a search for the band edges over many further k-points): 98 s on 16 vCPUs (AMD EPYC).", "Together these used 46 vCPU-minutes."]}}